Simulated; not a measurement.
{"formula": "V2Mn3Ge2", "space_group": "R3m", "property": "orbital make-up of the electronic states", "method": {"name": "r²SCAN, with Löwdin's projections of the states", "program": "our DFT code", "known_error": "In our tests on 61 crystals, our DFT code and VASP agreed within 0.05 eV on a centre and 1 point on a share nine times in ten, but another choice of orbitals often changes a share by 10 to 60% of itself, and typically moves a centre by 0.1 eV, or by 0.3 for an early metal's d and 0.7 for a metal's p."}, "notes": ["Our DFT code projects the states on free atoms' orbitals, made orthogonal by Löwdin's method, and our own script averages over energy, so counts and shares are approximate.", "A shell's centre is the mean energy of the middle 80% of its filled states, over all its element's atoms, and its marks are the means around their 10% and 90% points. Its count includes its share of the bonds, so a formally empty shell has one too.", "Energies are from the Fermi level, and states are counted down to −12 eV, or −17 for V 3d, Ge 4s and Ge 4p. A shell may have gaps between its marks, so its centre is a mean and needn't be a level. Weight in a distant band can pull a mark far out, and the centre too.", "Densities of states are of both spins, and are converged to about 5%, except beside narrow peaks and in dips. Those at the Fermi level are averaged over about 0.1 eV, so beside a steep edge they take in its tail.", "The rest of the states lies in shells that aren't named, such as most elements' outer s, or in no orbital, as between the atoms. Most metals' empty p shells aren't projected on, so their neighbours' counts and shares take in part of that weight.", "The remaining notes are on the crystal's structure and ground state.", "r²SCAN can give a metal moments that are too large, or that the real one lacks, and can choose the wrong order.", "r²SCAN's large moments on Mn made several metals' volumes over 5% too large in our tests."], "structure": {"cell": {"a": 4.209, "c": 20.277}, "sites": [["V", "3a", 0, 0, 0], ["V", "3a", 0, 0, 0.4914], ["Mn", "3a", 0, 0, 0.1238], ["Mn", "3a", 0, 0, 0.6199], ["Mn", "3a", 0, 0, 0.8729], ["Ge", "3a", 0, 0, 0.2547], ["Ge", "3a", 0, 0, 0.7441]], "relaxed_in": "r²SCAN", "starting_structure": "a calculated one from the Open Quantum Materials Database"}, "values": {"filled_shells": {"V 3d": {"electrons_per_atom": 3.9, "centre_eV": -1.95, "lower_mark_eV": -4.1, "upper_mark_eV": -0.7}, "Mn 3d": {"electrons_per_atom": 5.7, "centre_eV": -2.85, "lower_mark_eV": -4.5, "upper_mark_eV": -1.1}, "Ge 4s": {"electrons_per_atom": 1.5, "centre_eV": -9.5, "lower_mark_eV": -10.6, "upper_mark_eV": -5.5}, "Ge 4p": {"electrons_per_atom": 3.5, "centre_eV": -3.6, "lower_mark_eV": -5.7, "upper_mark_eV": -1.0}}, "states_at_the_fermi_level_per_eV_per_atom": 0.6, "mean_states_per_eV_per_atom_in_ranges_from_the_fermi_level": {"−1.5 to 0 eV": 0.66, "−0.3 to 0 eV": 0.59, "0 to 0.3 eV": 0.53, "0 to 1.5 eV": 0.71}, "shares_at_the_fermi_level_percent": {"Mn 3d": 47, "V 3d": 28, "Ge 4p": 13, "Ge 4s": 1, "the rest": 11}, "states_at_the_fermi_level_per_eV_per_atom_of_its_element": {"V 3d": 0.58, "Mn 3d": 0.66, "Ge 4s": 0.023, "Ge 4p": 0.27}}, "ground_state": {"method": "r²SCAN", "program": "our DFT code", "energy_above_hull_meV_per_atom": 84, "magnetic_order": "ferrimagnetic"}, "notes_on_the_results": {"notes": ["Within 1.5 eV of the Fermi level the density of states, per eV and atom and averaged over about 0.1 eV, is highest (1.44) at −1.40 eV. Within 1.5 eV of the Fermi level it is lowest (0.28) at −0.80 eV."]}, "run_times": {"this_property": ["Our DFT code, r²SCAN single point with density of states (7 atoms, 10×10×10 k-mesh, 18×18×18 k-mesh for the density of states, spin-polarised): 96 s on 16 vCPUs (AMD EPYC)."]}}